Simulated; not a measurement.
{"series": "A radical breaks one of a surface atom's bonds (the etchant: H; the surface: Si₀.₅Ge₀.₅(100)-(2×1), with one H on each dimer atom; the site: 5; the atom's end groups: H; the atom's bonds to the solid: 3; the atom that the radical attacks: the reacting one; the kind of bond: one to the solid)", "what_changes": "the bond", "about": "These values are gathered from the members' own records, and the series may have further members that aren't given here. A pair of members is compared in the methods that have both. The methods disagree on it if two put it in opposite orders, each by more than any stated margin, and it's otherwise too close to tell if one is within that margin. Signs are counted likewise. A percentage is null where the mean size is within the margin. Agreement between methods doesn't show that they're right.", "quantities": [{"quantity": "the largest rise on the whole way from the reactants to the products, any desorption included, in eV", "methods_and_checks": ["Plane-wave PAW DFT on slabs in VASP 6.6.1, with no zero-point terms. A learned potential proposed the structures, r²SCAN+rVV10 converged them, and any other method is a single point on those. For five abstractions of H from silanes and germane by H or Br atoms in the gas, whose measured activation energies are 0.03 to 0.22 eV, r²SCAN+rVV10 and HSE06-D3(BJ) gave no barrier, and CCSD(T) on r²SCAN+rVV10's paths was 67% too low, so all missed our mark. The highest step of one atom's removal didn't predict the measured activation energies of eight whole etches of Si and SiO₂, and missed our mark. Three of those, all by halogens or their atoms, had a stage for which no path to a stable product was found, and the other five were off by 0.8 eV on average (about 80%). These checks, and any counts of repeated searches, are from calculations in our DFT code, another code. The quickest 26 of 28 steps that were searched afresh in both codes had the same sort of outcome, though in one a search found only a part of the path. Their r²SCAN+rVV10 barriers and other energies differed by a mean 0.018 eV (under 2%), and by at most 0.05 eV but for two reaction energies (0.13 and 0.28 eV), whose searches probably found different products. The other 2 weren't compared. RPBE has no dispersion term, so can put a state that dispersion binds, as it does a large adsorbed molecule, far too high. The methods' agreement is therefore also counted without it. A value “on a cluster” is a hybrid's on the slab, corrected to the named method on a cluster that is cut from it, and so isn't independent of that hybrid's."], "members": [{"member": "to *Ge (a back bond)", "note": "No saddle was found. Its own record lists a doubt. A search for the etchant's first reaction there has a record of its own. Its path was found by leading the etchant in along one line, and a free one may react elsewhere first.", "r²SCAN+rVV10": 0.0}, {"member": "to *Si (a back bond)", "note": "No saddle was found. Its own record lists a doubt. A search for the etchant's first reaction there has a record of its own. Its path was found by leading the etchant in along one line, and a free one may react elsewhere first.", "r²SCAN+rVV10": 0.0}, {"member": "to *SiH (a dimer bond)", "note": "No saddle was found. Its own record lists a doubt. Its path was found by leading the etchant in along one line, and a free one may react elsewhere first.", "r²SCAN+rVV10": 0.0}]}, {"quantity": "the reaction energy, in eV", "methods_and_checks": ["Plane-wave PAW DFT on slabs in VASP 6.6.1, with no zero-point terms. A learned potential proposed the structures, r²SCAN+rVV10 converged them, and any other method is a single point on those. For five abstractions of H from silanes and germane by H or Br atoms in the gas, whose measured activation energies are 0.03 to 0.22 eV, r²SCAN+rVV10 and HSE06-D3(BJ) gave no barrier, and CCSD(T) on r²SCAN+rVV10's paths was 67% too low, so all missed our mark. The highest step of one atom's removal didn't predict the measured activation energies of eight whole etches of Si and SiO₂, and missed our mark. Three of those, all by halogens or their atoms, had a stage for which no path to a stable product was found, and the other five were off by 0.8 eV on average (about 80%). These checks, and any counts of repeated searches, are from calculations in our DFT code, another code. The quickest 26 of 28 steps that were searched afresh in both codes had the same sort of outcome, though in one a search found only a part of the path. Their r²SCAN+rVV10 barriers and other energies differed by a mean 0.018 eV (under 2%), and by at most 0.05 eV but for two reaction energies (0.13 and 0.28 eV), whose searches probably found different products. The other 2 weren't compared. RPBE has no dispersion term, so can put a state that dispersion binds, as it does a large adsorbed molecule, far too high. The methods' agreement is therefore also counted without it. A value “on a cluster” is a hybrid's on the slab, corrected to the named method on a cluster that is cut from it, and so isn't independent of that hybrid's."], "members": [{"member": "to *Ge (a back bond)", "note": "Its own record lists a doubt. A search for the etchant's first reaction there has a record of its own.", "r²SCAN+rVV10": -0.96, "HSE06-D3(BJ)": -0.88, "rev-vdW-DF2": -1.07, "RPBE": -0.88, "ωB97M-V on a cluster": -0.97}, {"member": "to *Si (a back bond)", "note": "Its own record lists a doubt. A search for the etchant's first reaction there has a record of its own.", "r²SCAN+rVV10": -0.89, "HSE06-D3(BJ)": -0.84, "rev-vdW-DF2": -1.0, "RPBE": -0.81, "ωB97M-V on a cluster": -0.85}, {"member": "to *SiH (a dimer bond)", "note": "Its own record lists a doubt.", "r²SCAN+rVV10": -1.2, "HSE06-D3(BJ)": -1.14, "rev-vdW-DF2": -1.26, "RPBE": -1.02, "ωB97M-V on a cluster": -1.15}], "agreement": {"margin": 0.03, "all methods but RPBE and ωB97M-V on a cluster": {"on_each_member's_sign": {"agree": 3, "disagree": 0}, "on_each_pair's_order": {"agree": 3, "disagree": 0}}, "all methods": {"on_each_member's_sign": {"agree": 3, "disagree": 0}, "on_each_pair's_order": {"agree": 3, "disagree": 0}}, "HSE06-D3(BJ) against r²SCAN+rVV10": {"on_each_member's_sign": {"agree": 3, "disagree": 0}, "on_each_pair's_order": {"agree": 3, "disagree": 0}, "mean_difference": 0.0633, "mean_absolute_difference_as_percent_of_the_mean_size": 6.2, "mean_absolute_difference_in_changes_between_members_as_percent_of_their_mean_size": 9.7}, "rev-vdW-DF2 against r²SCAN+rVV10": {"on_each_member's_sign": {"agree": 3, "disagree": 0}, "on_each_pair's_order": {"agree": 3, "disagree": 0}, "mean_difference": -0.0933, "mean_absolute_difference_as_percent_of_the_mean_size": 9.2, "mean_absolute_difference_in_changes_between_members_as_percent_of_their_mean_size": 16.1}, "RPBE against r²SCAN+rVV10": {"on_each_member's_sign": {"agree": 3, "disagree": 0}, "on_each_pair's_order": {"agree": 3, "disagree": 0}, "mean_difference": 0.113, "mean_absolute_difference_as_percent_of_the_mean_size": 11.1, "mean_absolute_difference_in_changes_between_members_as_percent_of_their_mean_size": 32.3}, "ωB97M-V on a cluster against r²SCAN+rVV10": {"on_each_member's_sign": {"agree": 3, "disagree": 0}, "on_each_pair's_order": {"agree": 3, "disagree": 0}, "mean_difference": 0.0267, "mean_absolute_difference_as_percent_of_the_mean_size": 3.3, "mean_absolute_difference_in_changes_between_members_as_percent_of_their_mean_size": 19.4}}}]}